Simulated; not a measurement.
{"material": "amorphous Si₇₄N₁₇H₉ at 2.413 g/cm³", "nominal_atomic_percent": {"H": 9.0, "N": 17.0, "Si": 74.0}, "how_its_cells_were_made": "Learned potentials (NEPs) cooled 6 melts of about 108 atoms (starting temperature 2800 to 3400 K) at 6.7 to 110 K/ps, at the stated density. Of several coolings of each, the amorphous one of lowest energy was annealed by the learned potential PET-MAD. The amorphous ones were 6 from NEP89. VASP, in r²SCAN+rVV10 without spin, then relaxed each glass's atoms at 0 K. Springs hindered gas molecules from forming while it was hot. The density is an input. So fast a quench leaves far more dangling bonds than a real film has, and the composition may really crystallise or unmix.", "cell": "Number 5 of 6. One cell's values scatter about the glass's.", "atoms_in_the_cell": {"H": 10, "N": 18, "Si": 80}, "structure": {"method": "A learned potential's quench, last relaxed in r²SCAN+rVV10 by our DFT code.", "cubic_cell_side_angstrom": 11.997, "positions_angstrom": {"H": [[7.34, 5.21, 3.28], [9.19, 7.41, 5.75], [0.7, 10.43, 7.5], [2.18, 11.76, 4.98], [10.61, 10.25, 4.56], [6.06, 1.43, 9.39], [1.19, 9.54, 3.72], [8.14, 7.98, 8.44], [11.74, 4.02, 9.87], [0.19, 1.03, 4.86]], "N": [[0.68, 1.83, 11.05], [0.97, 11.34, 9.83], [3.18, 1.04, 10.13], [4.38, 0.99, 5.65], [2.17, 0.01, 0.59], [2.48, 0.4, 7.56], [10.49, 5.63, 1.53], [9.36, 7.56, 3.19], [1.53, 2.72, 8.56], [2.06, 4.26, 10.95], [11.56, 7.88, 4.86], [3.31, 10.05, 6.49], [3.78, 2.14, 0.59], [4.7, 3.3, 10.7], [4.21, 2.67, 8.04], [11.8, 0.85, 7.43], [4.04, 0.23, 2.84], [11.88, 8.11, 2.07]], "Si": [[7.98, 8.61, 2.95], [10.34, 7.32, 1.78], [11.71, 2.5, 2.17], [7.38, 10.17, 5.97], [2.97, 1.18, 1.74], [11.94, 9.84, 1.71], [4.53, 1.58, 11.11], [4.05, 10.49, 2.47], [3.53, 8.81, 11.93], [6.5, 8.32, 4.69], [6.66, 4.44, 2.19], [2.15, 10.33, 1.13], [0.72, 8.11, 3.61], [9.68, 3.34, 11.56], [1.75, 0.48, 10.96], [5.06, 1.1, 3.98], [11.02, 1.15, 3.94], [5.16, 2.27, 6.64], [2.21, 6.52, 7.34], [5.45, 9.97, 0.65], [9.63, 10.2, 8.97], [10.2, 4.19, 2.47], [2.71, 5.16, 1.62], [11.82, 8.73, 6.35], [6.25, 11.84, 11.52], [10.92, 5.25, 11.87], [9.49, 6.45, 10.49], [6.9, 7.94, 9.3], [0.35, 2.54, 7.29], [8.34, 3.0, 1.46], [9.28, 8.29, 11.9], [0.03, 7.1, 7.99], [8.37, 10.99, 2.71], [3.15, 11.79, 6.11], [2.92, 1.71, 8.56], [4.48, 8.4, 3.48], [7.98, 0.61, 1.0], [3.17, 8.27, 9.72], [1.91, 3.07, 2.86], [4.26, 9.47, 7.86], [4.98, 4.35, 5.37], [3.81, 6.11, 8.93], [1.25, 5.68, 11.7], [2.74, 5.18, 5.55], [7.19, 5.96, 10.53], [9.06, 1.42, 5.31], [7.09, 4.33, 8.86], [8.94, 2.99, 9.44], [11.85, 9.97, 10.1], [10.01, 5.99, 8.24], [11.26, 1.72, 0.04], [4.15, 7.07, 1.46], [0.98, 3.23, 10.1], [9.75, 10.01, 6.68], [2.68, 7.22, 4.37], [10.76, 4.72, 4.65], [7.33, 10.25, 9.85], [0.97, 11.74, 8.12], [4.84, 3.39, 3.27], [2.22, 8.7, 6.17], [10.53, 10.19, 11.91], [6.71, 1.03, 8.1], [7.28, 0.04, 4.48], [10.1, 7.01, 4.65], [0.99, 3.69, 5.09], [6.2, 10.78, 7.9], [6.28, 6.32, 5.89], [10.63, 11.01, 3.26], [4.82, 3.92, 9.11], [10.16, 0.31, 7.15], [7.14, 8.3, 0.86], [6.18, 6.17, 0.63], [0.9, 7.8, 10.06], [9.64, 0.23, 11.44], [3.48, 3.75, 11.91], [8.88, 0.7, 9.13], [10.45, 3.74, 7.88], [5.28, 7.39, 7.69], [8.05, 5.38, 7.01], [9.17, 3.66, 5.94]]}}, "density": {"method": "It's an input.", "g_per_cm3": 2.41}, "pressure": {"method": "The static pressure at that density, in r²SCAN+rVV10 by our DFT code.", "known_error": "It was within 1.5 GPa of VASP's in 19 films. It depends on the quench, and isn't a prediction of a deposited film's stress.", "gpa": 0.9}, "thermal_conductivity": {"method": "Calculated by the harmonic theory of Allen and Feldman, in r²SCAN+rVV10 without spin, by our plane-wave PAW DFT code. That relaxed the cell's atoms again at its volume, to 0.003 eV/Å, and found its force constants by perturbation theory, at 500 eV and the k-point (¼, ¼, ¼). They were interpolated to 4×4×4 wavevectors, with the long-ranged forces of the Born charges. A mode's diffusivity sums its couplings to the others by the heat flux, and we gave that sum's delta function a Gaussian's standard deviation of 1.2 meV, which is four spacings of the lower half of the modes. The modes have Bose–Einstein statistics, and the structure is frozen at every temperature. Anharmonicity, the long free paths of sound waves, any electrons' heat and a film's interfaces are left out.", "known_error": "It failed its check, and can read far too low. For 17 films of silicon nitride, silicon and carbon at room temperature, it gave a median 0.7 of the measured value, and 0.4 to 1.0 for eight in ten. It told them apart no better than one constant does. Hydrogenated silicon came out at a third of the measured value, and a bulk diamond-like carbon at under a tenth. Three carbon films read 0.8 to 1.5 at room temperature, and 0.4 to 0.9 at 100 K.", "cautions": ["Some of these results are doubtful; see the notes after them."], "at_300_k_w_per_m_k": 0.738, "along_x_y_and_z_at_300_k_w_per_m_k": [0.762, 0.738, 0.715], "by_temperature_w_per_m_k": {"100 K": 0.423, "150 K": 0.567, "200 K": 0.653, "250 K": 0.705, "300 K": 0.738, "400 K": 0.776, "500 K": 0.796, "600 K": 0.807}, "notes_on_the_results": {"cautions": ["In this cell, halving or doubling the Gaussian changes the value at 100 K by 17%."]}}, "dielectric_response": {"method": "Perturbation theory in r²SCAN+rVV10 by our DFT code, on a shifted 2×2×2 mesh, with the ions' part from the harmonic modes at Γ. One soft mode can dominate that part in a cell.", "known_error": "These weren't checked against measurements, and defect levels in a quenched cell's gap can inflate them. In 16 cells the electronic constant was a median 7% above that of a method in VASP, and the static one 11%.", "electronic_dielectric_constant": 14.2, "static_dielectric_constant": 17.1, "mean_born_charges_e": {"H": -0.7, "N": -3.31, "Si": 0.83}}, "run_times": ["r²SCAN+rVV10 relaxation, perturbation theory with a field and Allen–Feldman sums in our DFT code (108 atoms): 965 s on 16 vCPUs (AMD EPYC)."]}